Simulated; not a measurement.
{"formula": "Pb2Zn3(PO4)2(TeO3)2", "space_group": "P2_1/c", "property": "Bader charges", "method": {"name": "r²SCAN, with Bader's analysis of the density", "program": "our DFT code", "known_error": "In our tests on over 100 crystals, our DFT code's and VASP's mean charges of an element differed by 0.01 e in the median, and by about 0.3 e at most, in perchlorates, where our DFT code's match a calculation with all the electrons."}, "notes": ["Sites are numbered by element in the order of the structure's list, and are given only where an element's atoms differ by 0.05 e or more.", "A Bader charge is not an oxidation state: in a salt it's usually smaller, and in an alloy it also counts how the atoms share the space.", "Our own script averages the atoms' charges, and gives any maximum of the density on a bond between two like atoms of a non-metal or metalloid to those atoms.", "The values leave out spin–orbit coupling.", "The remaining notes are on the crystal's structure and ground state.", "The gap in r²SCAN is typically 20 to 30% too narrow, by our tests.", "With spin–orbit coupling a gap in r²SCAN is usually too narrow, so it needn't be nearer the real one than the gap without."], "caution": "The crystal's structure or ground state is in some doubt; see the notes after the results.", "values": {"mean_charges_e": {"Pb": 1.52, "Zn": 1.4, "P": 3.86, "Te": 2.38, "O": -1.41}, "charges_of_unlike_sites_e": {"O1": -1.54, "O2": -1.53, "O3": -1.51, "O4": -1.54, "O5": -1.25, "O6": -1.26, "O7": -1.23}, "mean_basin_volumes_Å3": {"Pb": 21.4, "Zn": 10.0, "P": 2.9, "Te": 17.2, "O": 14.6}}, "structure": {"cell": {"a": 5.272, "b": 7.886, "c": 15.246, "beta": 89.62}, "sites": [["Pb", "4e", 0.4996, 0.0545, 0.1969], ["Zn", "2a", 0, 0, 0], ["Zn", "4e", 0.0124, 0.1149, 0.6149], ["P", "4e", 0.0385, 0.2436, 0.8064], ["Te", "4e", 0.4892, 0.2219, 0.4872], ["O", "4e", 0.0911, 0.1037, 0.8741], ["O", "4e", 0.1539, 0.0869, 0.3379], ["O", "4e", 0.1906, 0.1985, 0.721], ["O", "4e", 0.2449, 0.7555, 0.7133], ["O", "4e", 0.2473, 0.736, 0.4311], ["O", "4e", 0.2913, 0.1122, 0.0491], ["O", "4e", 0.297, 0.0456, 0.5409]], "relaxed_in": "r²SCAN", "starting_structure": "a measured one from the Crystallography Open Database"}, "ground_state": {"method": "r²SCAN", "program": "our DFT code", "energy_above_hull_meV_per_atom": 0, "magnetic_order": "none"}, "notes_on_the_results": {"notes": ["The remaining notes are on the crystal's structure and ground state.", "The ground state's band edges weren't searched for again with spin–orbit coupling, so its gap with that may be too wide."]}, "run_times": {"this_property": ["Our DFT code, r²SCAN single point with Bader charges (46 atoms, 64 k-points): 58 s on 16 vCPUs (AMD EPYC)."]}}